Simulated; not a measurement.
{"formula": "Y8Pd2Zn", "space_group": "C2/m", "property": "relaxed structure and formation energy", "method": {"name": "r²SCAN", "program": "dft", "known_error": "On alloys and other crystals with few anions or none in our tests, it missed measured formation enthalpies by 0.05 eV per atom and volumes by 1.5% on average. Its competing phases and elements may have used any of our builds. Put on one zero, their energies agreed within 0.13 meV per atom in nine of ten, but about one magnetic run in fifty ended in another state."}, "notes": ["A learned potential took the relaxation's first steps, and DFT finished it. No distortion of lower symmetry was looked for, except any that an order of spins or orbitals brings, so the crystal may be unstable against one.", "The hull is built from a list of measured and predicted phases of these elements, in the same method. Most of those were relaxed by a learned potential and then loosely by DFT, which in a few left the potential's cell as it was.", "In our tests the cohesive energies of 22 transition metals missed by 0.4 eV per atom on average, and a compound carries its elements' errors in proportion.", "The states at the Fermi level are averaged over about 0.1 eV.", "A label such as Y1 counts that element's sites, in the structure's order.", "The formation energy is relative to hcp Y (ferromagnetic in r²SCAN, unlike the real metal; the moments lower that metal by about 40 meV per Y atom), fcc Pd (ferromagnetic in r²SCAN, unlike the real metal; the moments lower that metal by about 10 meV per Pd atom) and hcp Zn.", "Our list of phases has no other structure of this formula, so none was compared."], "caution": "Some of these results are doubtful; see the notes after them.", "structure": {"cell": {"a": 17.696, "b": 5.137, "c": 6.819, "beta": 106.4}, "sites": [["Y", "4i", 0.0924, 0, 0.4584], ["Y", "4i", 0.171, 0, 0.9802], ["Y", "4i", 0.3, 0, 0.6764], ["Y", "4i", 0.4649, 0, 0.2144], ["Pd", "4i", 0.3148, 0, 0.279], ["Zn", "2a", 0, 0, 0]], "relaxed_in": "r²SCAN", "before_relaxation": {"source": "a calculated one from the Alexandria database", "space_group": "C2/m", "cell": {"a": 17.739, "b": 5.122, "c": 6.843, "beta": 106.47}, "sites": [["Y", "4i", 0.0928, 0, 0.4616], ["Y", "4i", 0.1708, 0, 0.9806], ["Y", "4i", 0.3001, 0, 0.6766], ["Y", "4i", 0.4666, 0, 0.2174], ["Pd", "4i", 0.316, 0, 0.2786], ["Zn", "2a", 0, 0, 0]]}}, "values": {"formation_energy_eV_per_atom": -0.38, "energy_above_hull_meV_per_atom": 45, "cohesive_energy_eV_per_atom": 4.26, "band_gap_eV": 0.0, "states_at_fermi_level_per_eV_per_atom": 0.99, "unenhanced_sommerfeld_coefficient_mJ_per_K2_per_mol_of_atoms": 2.33, "density_g_per_cm3": 5.53, "volume_Å3_per_atom": 27.03, "magnetic_order": "ferromagnetic", "kind_of_order_is_decided_in_this_method": true, "net_moment_μB_per_formula_unit": 0.44, "dimensions_of_bonding": 3, "is_polar": false, "nearest_neighbours_Å": {"Y–Pd": 2.77, "Y–Zn": 3.07}, "neighbours": {"Y1": "1 Zn at 3.09 Å, 2 Pd at 3.29 Å and 9 Y at 3.44 to 3.73 Å", "Y2": "3 Pd (1 at 2.77 and 2 at 3.17 Å), 1 Zn at 3.07 Å and 6 Y at 3.42 to 3.51 Å", "Y3": "3 Pd (1 at 2.80 and 2 at 3.34 Å) and 8 Y at 3.42 to 3.62 Å", "Y4": "1 Pd at 2.81 Å, 2 Zn at 3.10 Å and 8 Y at 3.48 to 3.74 Å", "Pd": "9 Y (3 at 2.77 to 2.81 and 6 at 3.17 to 3.34 Å)", "Zn": "8 Y (2 at 3.07, 2 at 3.09 and 4 at 3.10 Å) [cube]"}, "lowest_mixture_of_other_formulas": [{"formula": "Y3Pd", "space_group": "Pnma", "share_of_atoms": 0.727, "formation_energy_eV_per_atom": -0.481, "structure_is_from": "the Materials Project"}, {"formula": "Y2Zn", "space_group": "Pnma", "share_of_atoms": 0.273, "formation_energy_eV_per_atom": -0.273, "structure_is_from": "OQMD"}], "energy_above_that_mixture_meV_per_atom": 45}, "notes_on_the_results": {"notes": ["DFT often gives a metal weak moments that the real one lacks, so this one's may not be real."]}, "run_times": {"relaxation_and_ground_state": ["The learned potential PET-MAD, first guess at the structure, which DFT may not use (11 atoms): 11 s on 4 vCPUs (Intel Xeon).", "r²SCAN single point (11 atoms, 36 k-points, spin-polarised): 30 s on 4 vCPUs (AMD EPYC).", "r²SCAN single point, 13 runs (11 atoms): from 8 s (196 k-points, light settings) to 50 s (320 k-points, spin-polarised) on 16 vCPUs (AMD EPYC), summing to 5.4 min.", "r²SCAN relaxation (11 atoms, 144 k-points, spin-polarised, 5 steps): 41 s on 16 vCPUs (AMD EPYC).", "r²SCAN single point with band energies (11 atoms, 320 k-points, bands at 233 k-points, spin-polarised): 61 s on 16 vCPUs (AMD EPYC).", "Together these used 1.9 vCPU-hours."]}}